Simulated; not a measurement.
{"formula": "Tl2Mn(H2P2O7)2·2H2O", "space_group": "P-1", "property": "Bader charges", "method": {"name": "r²SCAN+U (U = 1.7 eV on Mn), with Bader's analysis of the density", "program": "our DFT code", "known_error": "In our tests on over 100 crystals, our DFT code's and VASP's mean charges of an element differed by 0.01 e in the median, and by about 0.3 e at most, in perchlorates, where our DFT code's match a calculation with all the electrons."}, "notes": ["Sites are numbered by element in the order of the structure's list, and are given only where an element's atoms differ by 0.05 e or more.", "A Bader charge is not an oxidation state: in a salt it's usually smaller, and in an alloy it also counts how the atoms share the space.", "Our own script averages the atoms' charges, and gives any maximum of the density on a bond between two like atoms of a non-metal or metalloid to those atoms.", "The values leave out spin–orbit coupling.", "The remaining notes are on the crystal's structure and ground state.", "In our tests on oxides of divalent Mn or Ni, the gap in r²SCAN with a U was mostly too narrow, by up to 1.8 eV.", "With spin–orbit coupling a gap in r²SCAN+U is usually too narrow, so it needn't be nearer the real one than the gap without.", "r²SCAN+U can choose the wrong magnetic order, or give one to a crystal that really has none."], "caution": "The crystal's structure or ground state is in some doubt; see the notes after the results.", "structure": {"cell": {"a": 6.931, "b": 7.542, "c": 7.749, "alpha": 80.22, "beta": 72.51, "gamma": 84.37}, "sites": [["Tl", "2i", 0.3914, 0.7667, 0.2017], ["Mn", "1a", 0, 0, 0], ["H", "2i", 0.1104, 0.3254, 0.7804], ["H", "2i", 0.1249, 0.1936, 0.6383], ["H", "2i", 0.2376, 0.4542, 0.034], ["H", "2i", 0.4433, 0.2376, 0.4175], ["P", "2i", 0.1697, 0.2292, 0.2579], ["P", "2i", 0.2489, 0.6884, 0.7466], ["O", "2i", 0.0527, 0.2183, 0.7626], ["O", "2i", 0.0695, 0.7377, 0.6504], ["O", "2i", 0.2016, 0.1063, 0.1163], ["O", "2i", 0.2256, 0.4958, 0.8409], ["O", "2i", 0.2538, 0.1624, 0.4156], ["O", "2i", 0.2465, 0.8245, 0.8682], ["O", "2i", 0.2539, 0.4181, 0.1631], ["O", "2i", 0.4344, 0.7036, 0.5722]], "relaxed_in": "r²SCAN+U (U = 1.7 eV on Mn)", "starting_structure": "a calculated one from the Materials Project"}, "values": {"mean_charges_e": {"Tl": 0.88, "Mn": 1.62, "H": 0.66, "P": 3.87, "O": -1.51}, "charges_of_unlike_sites_e": {"O1": -1.29, "O2": -1.61, "O3": -1.56, "O4": -1.54, "O5": -1.53, "O6": -1.56, "O7": -1.49, "O8": -1.49}, "mean_basin_volumes_Å3": {"Tl": 31.5, "Mn": 10.0, "H": 1.5, "P": 2.9, "O": 17.2}}, "ground_state": {"method": "r²SCAN+U", "program": "our DFT code", "energy_above_hull_meV_per_atom": 0, "magnetic_order": "ferromagnetic", "kind_of_order_is_decided_in_this_method": false}, "notes_on_the_results": {"notes": ["The basins leave out 2% of the cell, where the density is under 0.001 electrons per bohr³.", "The remaining notes are on the crystal's structure and ground state.", "The magnetic order is undecided, since the lowest states are too close to rank with confidence."]}, "run_times": {"this_property": ["Our DFT code, r²SCAN+U single point with Bader charges (31 atoms, 120 k-points, spin-polarised): 71 s on 16 vCPUs (AMD EPYC)."]}}